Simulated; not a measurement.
{"formula": "KAsO3", "space_group": "P-1", "property": "electronic permittivity and Born charges", "method": {"name": "HSE06 perturbation theory, with the ions held, on the structure from r²SCAN", "program": "dft", "known_error": "In our tests of HSE06 on 19 crystals without moments, the electronic permittivity was typically 2% from the measured one, and at worst 35% too low."}, "notes": ["The indices and the reflectance, at normal incidence, hold well below the gap and above the vibrations, and the polarisability is by Clausius and Mossotti's relation. A single permittivity is a mean over directions, and the single index and the reflectance follow from the mean electronic permittivity. The principal indices are listed lowest first, and the birefringence is their spread.", "Tensors have x along a and y in the plane of a and b, and a Born tensor is that of the atom at its site's listed position, with a row for each direction of the field. An element's sites are numbered in the structure's order.", "The structure's stability wasn't tested in HSE06.", "The remaining notes are on the crystal's structure and ground state.", "The gap in r²SCAN is typically 20 to 30% too narrow, by our tests."], "structure": {"cell": {"a": 7.573, "b": 7.58, "c": 10.319, "alpha": 85.38, "beta": 68.82, "gamma": 73.02}, "sites": [["K", "2i", 0.0897, 0.3977, 0.1609], ["K", "2i", 0.2451, 0.2617, 0.4985], ["K", "2i", 0.2703, 0.949, 0.837], ["As", "2i", 0.1687, 0.8604, 0.2059], ["As", "2i", 0.2698, 0.7631, 0.4765], ["As", "2i", 0.4751, 0.4794, 0.7983], ["O", "2i", 0.0013, 0.7493, 0.2433], ["O", "2i", 0.1143, 0.6407, 0.5442], ["O", "2i", 0.1445, 0.0416, 0.1091], ["O", "2i", 0.1922, 0.9268, 0.3588], ["O", "2i", 0.2409, 0.5401, 0.8941], ["O", "2i", 0.3327, 0.8797, 0.5708], ["O", "2i", 0.4099, 0.7139, 0.122], ["O", "2i", 0.403, 0.3653, 0.2376], ["O", "2i", 0.4987, 0.6267, 0.3581]], "relaxed_in": "r²SCAN", "starting_structure": "a measured one from the Crystallography Open Database"}, "values": {"electronic_permittivity": 2.34, "refractive_index": 1.53, "principal_refractive_indices": [1.507, 1.537, 1.547], "birefringence": 0.04, "reflectance_below_the_gap": 0.044, "electronic_polarisability_Å3_per_formula_unit": 6.49, "electronic_permittivity_tensor": [[2.33, -0.06, 0.01], [-0.06, 2.34, 0.02], [0.01, 0.02, 2.36]], "born_charges_e": [{"site": "K1", "mean": 1.25, "tensor": [[1.32, 0.12, -0.02], [0.1, 1.23, 0.03], [-0.09, -0.09, 1.2]]}, {"site": "K2", "mean": 1.18, "tensor": [[1.3, 0.09, -0.2], [0.09, 1.24, -0.15], [-0.06, -0.05, 1.01]]}, {"site": "K3", "mean": 1.23, "tensor": [[1.13, -0.13, 0.16], [-0.16, 1.19, 0.02], [0.11, 0.08, 1.36]]}, {"site": "As1", "mean": 3.03, "tensor": [[3.07, -0.28, 0.14], [-0.73, 2.93, 0], [0.38, 0.02, 3.08]]}, {"site": "As2", "mean": 2.99, "tensor": [[2.76, -0.25, 0.29], [-0.24, 2.87, 0.25], [-0.1, -0.04, 3.35]]}, {"site": "As3", "mean": 3.02, "tensor": [[2.67, -0.61, -0.02], [-0.08, 3.26, 0.21], [0.08, 0.43, 3.12]]}, {"site": "O1", "mean": -1.31, "tensor": [[-1.55, -0.23, 0.15], [0, -1.26, 0.06], [0.04, 0.04, -1.12]]}, {"site": "O2", "mean": -1.26, "tensor": [[-1.33, -0.18, 0.13], [-0.18, -1.23, 0.08], [0.3, 0.22, -1.22]]}, {"site": "O3", "mean": -1.38, "tensor": [[-1.09, 0.15, -0.16], [0.14, -1.62, 0.33], [-0.09, 0.33, -1.44]]}, {"site": "O4", "mean": -1.57, "tensor": [[-1.33, 0.23, -0.75], [0.24, -1.28, 0.26], [-0.72, 0.24, -2.1]]}, {"site": "O5", "mean": -1.36, "tensor": [[-1.54, 0.19, 0.3], [0.24, -1.14, -0.16], [0.35, -0.09, -1.38]]}, {"site": "O6", "mean": -1.36, "tensor": [[-1.39, -0.16, -0.26], [-0.16, -1.29, -0.2], [-0.38, -0.3, -1.41]]}, {"site": "O7", "mean": -1.57, "tensor": [[-1.55, 0.93, 0.04], [0.9, -2.0, -0.04], [0.05, -0.01, -1.16]]}, {"site": "O8", "mean": -1.31, "tensor": [[-1.31, -0.07, 0.12], [-0.33, -1.48, 0.1], [0.05, 0, -1.13]]}, {"site": "O9", "mean": -1.58, "tensor": [[-1.15, 0.21, 0.09], [0.18, -1.43, -0.82], [0.07, -0.78, -2.16]]}]}, "ground_state": {"method": "r²SCAN", "program": "dft", "energy_above_hull_meV_per_atom": 0, "magnetic_order": "none"}, "run_times": {"this_property": ["HSE06 single point (30 atoms, 8 k-points): 43 s on 16 vCPUs (Intel Xeon).", "HSE06 DFPT permittivity and Born charges with their ground state (30 atoms, 8 k-points, further k-points of its own for the field's response): 4.2 min on 32 vCPUs (Intel Xeon).", "Together these used 2.4 vCPU-hours."]}}